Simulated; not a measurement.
{"formula": "SrLaZn10", "space_group": "Pmmm", "property": "orbital make-up of the electronic states", "method": {"name": "r²SCAN, with Löwdin's projections of the states", "program": "our DFT code", "known_error": "In our tests on 61 crystals, our DFT code and VASP agreed within 0.05 eV on a centre and 1 point on a share nine times in ten, but another choice of orbitals often changes a share by 10 to 60% of itself, and typically moves a centre by 0.1 eV, or by 0.3 for an early metal's d and 0.7 for a metal's p."}, "notes": ["Our DFT code projects the states on free atoms' orbitals, made orthogonal by Löwdin's method, and our own script averages over energy, so counts and shares are approximate.", "A shell's centre is the mean energy of the middle 80% of its filled states, over all its element's atoms, and its marks are the means around their 10% and 90% points. Its count includes its share of the bonds, so a formally empty shell has one too.", "In our tests against measurement (in arXiv:1505.05245 and arXiv:2007.11150), r²SCAN put the d states of Zn and Cd 1.6 to 3.2 eV too high.", "Energies are from the Fermi level, and states are counted down to −12 eV, or −17 for La 5d and Zn 3d. A shell may have gaps between its marks, so its centre is a mean and needn't be a level. Weight in a distant band can pull a mark far out, and the centre too.", "Densities of states are of both spins, and are converged to about 5%, except beside narrow peaks and in dips. Those at the Fermi level are averaged over about 0.1 eV, so beside a steep edge they take in its tail.", "The empty d shell of Sr is projected on for the shares, and not for the counts.", "The d shells of Sr and La are wide enough to take in part of the neighbours' states, so their weight in the filled states and at the Fermi level can be too high.", "The f shell of La is empty in the free atom, so its count is mixed in from other states, and its weight in the filled states and at the Fermi level depends much on the projection."], "caution": "Some of these results are doubtful; see the notes after them.", "values": {"filled_shells": {"La 5d": {"electrons_per_atom": 3.2, "centre_eV": -2.1, "lower_mark_eV": -6.6, "upper_mark_eV": -0.3}, "La 4f": {"electrons_per_atom": 0.2, "centre_eV": -1.52, "lower_mark_eV": -5.8, "upper_mark_eV": -0.2}, "Zn 3d": {"electrons_per_atom": 10.0, "centre_eV": -7.57, "lower_mark_eV": -8.2, "upper_mark_eV": -7.1}}, "states_at_the_fermi_level_per_eV_per_atom": 0.34, "mean_states_per_eV_per_atom_in_ranges_from_the_fermi_level": {"−1.5 to 0 eV": 0.39, "−0.3 to 0 eV": 0.35, "0 to 0.3 eV": 0.33, "0 to 1.5 eV": 0.3}, "shares_at_the_fermi_level_percent": {"La 5d": 22, "Sr 4d": 15, "La 4f": 3, "Zn 3d": 2, "the rest": 59}, "states_at_the_fermi_level_per_eV_per_atom_of_its_element": {"Sr 4d": 0.59, "La 5d": 0.91, "La 4f": 0.1, "Zn 3d": 0.007}}, "structure": {"cell": {"a": 4.202, "b": 5.459, "c": 9.427}, "sites": [["Sr", "1a", 0, 0, 0], ["La", "1g", 0, 0.5, 0.5], ["Zn", "1d", 0.5, 0, 0.5], ["Zn", "1f", 0.5, 0.5, 0], ["Zn", "2q", 0, 0, 0.3311], ["Zn", "2r", 0, 0.5, 0.1643], ["Zn", "4v", 0.5, 0.2544, 0.2554]], "relaxed_in": "r²SCAN", "starting_structure": "a calculated one from the Alexandria database"}, "ground_state": {"method": "r²SCAN", "program": "our DFT code", "energy_above_hull_meV_per_atom": 10, "magnetic_order": "none"}, "notes_on_the_results": {"notes": ["Within 1.5 eV of the Fermi level the density of states, per eV and atom and averaged over about 0.1 eV, is highest (0.50) at −0.55 eV. Within 1.5 eV of the Fermi level it is lowest (0.25) at +0.85 eV.", "The rest of the states lies in shells that aren't named, such as most elements' outer s, or in no orbital, as between the atoms. At the Fermi level it is so large that the named shells are a poor description. Most metals' empty p shells aren't projected on, so their neighbours' counts and shares take in part of that weight."]}, "run_times": {"this_property": ["Our DFT code, r²SCAN single point with density of states, 2 runs (12 atoms, 252 k-points, 1,344-point k-mesh for the density of states): 30 to 37 s each on 16 vCPUs (AMD EPYC).", "Of these, the runs added for the analysis of the shells (methods run: r²SCAN) used 8.0 vCPU-minutes.", "Of these, the runs added for the analysis of the Fermi level (methods run: r²SCAN) used 9.9 vCPU-minutes.", "A calculation may also rest on runs that weren't added for it."]}}